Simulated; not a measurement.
{"formula": "Li2IrF6", "space_group": "P4_2/mnm", "property": "refractive index and optical absorption", "method": {"name": "r²SCAN by independent particles, moved to HSE06's gap, without excitons, local fields, phonons or spin–orbit coupling", "program": "dft", "known_error": "We have no test on magnets, and in our tests on 54 other crystals with direct gaps over 1.2 eV, it missed the refractive index measured below the gap by 3% on average."}, "notes": ["Spin–orbit coupling, which is left out, may change the gap and this spectrum.", "The onsets share the error of HSE06's gap. In our one test on a magnet of a 4d or 5d metal HSE06's gap was about 2 eV wider than the measured one, and in 44 magnetic insulators of 3d metals it missed by 0.7 eV on average.", "The remaining notes are on the crystal's structure and ground state.", "The magnetic orders were compared without spin–orbit coupling, which is strong on Ir, and can change which is lowest.", "r²SCAN can choose the wrong magnetic order, or give one to a crystal that really has none."], "caution": "Some of these results are doubtful; see the notes after them.", "values": {"refractive_index_at_long_wavelengths": 1.64, "electronic_permittivity": 2.69, "refractive_index_at_589_nm": 1.78, "refractive_index_at_589_nm_by_polarisation": {"across c": 1.71, "along c": 1.91}, "birefringence_at_long_wavelengths": 0.057, "birefringence_at_589_nm": 0.204, "abbe_number": null, "onset_of_direct_absorption_at_1_per_μm_eV": 2.12, "onset_above_band_gap_eV": 0.09, "onset_of_direct_absorption_at_10_per_μm_eV": 5.32, "direct_absorption_at_589_nm_per_μm": 0.77, "efficiency_of_an_ideal_solar_cell_0.5_μm_thick_by_direct_absorption_percent": 10.0}, "structure": {"cell": {"a": 4.616, "c": 9.155}, "sites": [["Li", "4e", 0, 0, 0.3335], ["Ir", "2a", 0, 0, 0], ["F", "4f", 0.2951, 0.2951, 0], ["F", "8j", 0.3044, 0.3044, 0.338]], "relaxed_in": "r²SCAN", "starting_structure": "a calculated one from the Alexandria database"}, "ground_state": {"method": "r²SCAN", "program": "dft", "energy_above_hull_meV_per_atom": 0, "magnetic_order": "ferromagnetic", "kind_of_order_is_decided_in_this_method": false}, "notes_on_the_results": {"notes": ["Every transition is moved up by 1.62 eV, which makes the least direct gap 2.05 eV, as in HSE06. The band gap in HSE06 is 2.03 eV, and without phonons nothing is absorbed between the two.", "The transition across r²SCAN's least direct gap, at Γ, is forbidden or nearly so: its Kane energy 2|p|²/m is under 0.01 eV. No transition at that point up to 3.0 eV higher has a mean Kane energy of 1 eV.", "The polarisations' onsets lie close together: their spread, from where one reaches 1 per μm to where all do, is 0.05 eV.", "Up to 9 eV, the mean ε₂, smoothed by 0.1 eV, has peaks of 0.51 at 2.3 eV and 2.3 at 5.7 eV.", "Light of 589 nm lies above the direct gap, so the index there is the real part of a complex one, which we haven't tested and which can change fast with the wavelength. The mean index doesn't rise from 656 nm to 486, where it is 1.69 and 1.54, so it has no Abbe number.", "Sunlight (AM1.5G) offers 13.9 mA/cm² above the band gap of 2.03 eV, of which a film 500 nm thick on a mirror, with no reflection at its front, absorbs 6.4. With only the radiative loss of a perfect absorber with that gap, a film's efficiency would be 10.0%. That is as uncertain as the absorption near the edge.", "The shift exceeds the gap that it corrects, so the strength of the absorption near the edge is uncertain. Where that absorption is strong, the index is uncertain too, even at long wavelengths. In a magnet one shift for all transitions is crude, and those within an ion's own shell, which colour many such crystals, are missing. If p, d or f levels of Ir form a band edge, spin–orbit coupling mixes them, which can brighten a weak or forbidden transition, though not one that parity forbids.", "The remaining notes are on the crystal's structure and ground state.", "The magnetic order is undecided, since the lowest states are too close to rank with confidence.", "Without a U, the gap in r²SCAN of a compound with moments on an open d shell can be several times too narrow."]}, "run_times": {"this_property": ["HSE06 single point with band energies (18 atoms, 75 k-points, bands at 6 k-points, spin-polarised): 37 s on 16 vCPUs (AMD EPYC).", "r²SCAN single point with independent-particle optics (18 atoms, 192 k-points, 48-point k-mesh for the optics, 123 bands, k·p interpolation between the k-points, spin-polarised): 1.8 min on 4 vCPUs (Intel Xeon).", "r²SCAN single point with independent-particle optics (18 atoms, 192 k-points, 1 k-point for the optics, 31 empty bands, spin-polarised): 88 s on 4 vCPUs (Intel Xeon).", "Together these used 23 vCPU-minutes."]}}